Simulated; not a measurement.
{"formula": "MgRh4Zn2Ga", "space_group": "P4/mmm", "property": "Bader charges", "method": {"name": "r²SCAN, with Bader's analysis of the density", "program": "our DFT code", "known_error": "In our tests on over 100 crystals, our DFT code's and VASP's mean charges of an element differed by 0.01 e in the median, and by about 0.3 e at most, in perchlorates, where our DFT code's match a calculation with all the electrons."}, "notes": ["Sites are numbered by element in the order of the structure's list, and are given only where an element's atoms differ by 0.05 e or more.", "A Bader charge is not an oxidation state: in a salt it's usually smaller, and in an alloy it also counts how the atoms share the space.", "Our own script averages the atoms' charges, and gives any maximum of the density on a bond between two like atoms of a non-metal or metalloid to those atoms.", "Electrons between the atoms, as in an electride, count as an atom's unless the density has a maximum there."], "values": {"mean_charges_e": {"Mg": 1.6, "Rh": -0.76, "Zn": 0.4, "Ga": 0.62}, "charges_of_unlike_sites_e": {"Zn1": 0.46, "Zn2": 0.34}, "mean_basin_volumes_Å3": {"Mg": 4.9, "Rh": 17.8, "Zn": 11.0, "Ga": 10.9}}, "structure": {"cell": {"a": 4.25, "c": 6.038}, "sites": [["Mg", "1a", 0, 0, 0], ["Rh", "4i", 0, 0.5, 0.2584], ["Zn", "1b", 0, 0, 0.5], ["Zn", "1c", 0.5, 0.5, 0], ["Ga", "1d", 0.5, 0.5, 0.5]], "relaxed_in": "r²SCAN", "starting_structure": "a calculated one from the Open Quantum Materials Database"}, "ground_state": {"method": "r²SCAN", "program": "our DFT code", "energy_above_hull_meV_per_atom": 3, "magnetic_order": "none"}, "run_times": {"this_property": ["Our DFT code, r²SCAN single point with Bader charges (8 atoms, 768 k-points): 24 s on 4 vCPUs (AMD EPYC)."]}}